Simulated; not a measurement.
{"what": "Modifying a surface, as before an etch: O replaced by 2 Br, on bare bixbyite Y₂O₃(111)", "coverage": "6 exchanges in the cell, which is 3.1 per nm², or 6 for each (1×1) cell of the unreconstructed face", "series": "The coverage changes, through 1, 3, 6, 9 and 12 in the cell.", "method": "Plane-wave PAW DFT in our DFT code, with a smooth cutoff centred on 570 eV, a Γ-centred 2×2 mesh, a dipole correction, and Gaussian smearing of 0.02 eV, extrapolated to zero. Slabs and gases were relaxed in r²SCAN+rVV10. RPBE, rev-vdW-DF2 and HSE06 are single points on the r²SCAN+rVV10 structures and lattice, and of those only rev-vdW-DF2 has dispersion. The cell keeps the untreated lattice, so a modified layer can be strained. Energies have no zero-point, thermal or spin–orbit terms, and none is a barrier. Each slab's energy had a search for lower electronic states, spin-polarised ones included (a lighter one in HSE06). Each gas is the lowest of a few shapes, in each functional's own lowest spin, which needn't be the measured ground state.", "starting_surface": "Y₄₈O₇₂, over 194.0 Å². The slab was cut from the bulk crystal, with 3 trilayers, of which the lowest is held. Its back is bare and relaxed.", "search": "Basin hopping with short anneals, on the learned potentials PET-MAD-XS and PET-MAD-S (1.6), which have no spin, tried 14,182 structures, with the added atoms on the surface, in its bonds and beneath it. From the lowest, 200 more were tried on another learned potential. The lowest structures at a neighbouring coverage (after a further search) and with other added elements were also tried here, first on a learned potential. The surface's own atoms could move, but none was added or lost beyond the exchange, which fixes only the net composition. A structure didn't count if a molecule had come off, if two like added atoms had bonded, if one lay among the held atoms, or if it stood over 6 Å above the starting top. DFT calculated 16 of them and relaxed 11, with PET-MAD-S choosing the optimiser's steps. The lowest in this cell needn't be the real surface's form, nor one that it can reach.", "known_errors": "This surface's values haven't been checked against measurements. On elemental metals, r²SCAN+rVV10 overbound 14 measured adatoms by a mean 12% of their bonds (0.41 eV), and RPBE erred by 5%. Against nine measured enthalpies of reactions among main-group gases, the bare electronic energies were off by a mean 2% (0.16 eV) in r²SCAN+rVV10, 8% in RPBE, 5% in rev-vdW-DF2 and 2% in HSE06. Against four of tungsten's fluorides, which also lack spin–orbit coupling, r²SCAN+rVV10 overbound by a mean 7% (0.9 eV). Removal energies haven't been checked against measurements, and aren't etch rates. They can jump by several eV between coverages, with how well the hole heals. Of about 1,600 whose remaining atoms another calculation also reached, a fifth were over 10% lower with the rest in its lowest known form. RPBE's removal energies can be far below the others'. In one test each on Si, TiN and HfO₂, relaxing the slabs in RPBE at its own volume raised them by 1, 5 and 19% (up to 0.65 eV), which closed under a fifth of that difference. A second search, twice as hard and from another seed, ended over 0.05 eV a cell above or below the first in 3 of 78 plain overlayers, and in 33 of 76 rebuilt layers. Those 33 differed by a median 3% of the mean reaction energy (0.04 eV), and four by over 10%. On the same structures and one k-point, VASP differed from our DFT code by a mean 0.7% in both 173 reaction energies (0.01 eV) and 100 removal energies (0.03 eV). Lower structures can still have been missed. A rebuilt layer's shift of levels depends on the structure that its search ended in, which all the methods share. In 76 such layers a second search moved it by a mean 22% (0.24 eV) in r²SCAN+rVV10, and by up to 2 eV, with a change of sign. It moved 78 plain overlayers' shifts by a mean 4%, and seven of those by 0.05 to 0.5 eV.", "lowest_structure_in_r²SCAN+rVV10": "Back bonds broken in the cell, besides those of the atoms that were exchanged: 2. Added atoms that lie beneath a neighbour: 0. New bonds among the surface's own atoms: 4 Y–O.", "reaction_energies_eV (negative is downhill)": [{"reaction": "O(surface) + 2 HBr(g) → 2 Br(surface) + H₂O(g)", "mean_from_the_starting_surface": {"r²SCAN+rVV10": -3.26, "RPBE": -2.1, "rev-vdW-DF2": -2.85, "HSE06": -2.86}, "methods_on_its_sign": "they agree", "mean_from_3_to_6_in_the_cell": {"r²SCAN+rVV10": -2.64, "RPBE": -1.36, "rev-vdW-DF2": -2.25, "HSE06": -2.18}}, {"reaction": "O(surface) + Br₂(g) → 2 Br(surface) + 1/2 O₂(g)", "mean_from_the_starting_surface": {"r²SCAN+rVV10": -1.82, "RPBE": -0.69, "rev-vdW-DF2": -1.31, "HSE06": -1.33}, "methods_on_its_sign": "they agree"}], "taking_off_an_atom": {"about": "The energy to take one atom of the surface into the gas, alone or with ligands from within 5 Å. PET-MAD-S ranked up to 12 unlike atoms that have enough within that reach, mostly with only their own and the nearest others, and DFT relaxed what the easiest of those left behind. That had no further search, so each value is an upper bound on its reaction's energy in this cell. A lone atom was taken from a modified site. Bonds and moves are net changes, since a like atom can drop into the hole. Only these products were tried.", "from_this_surface": [{"leaves_as": "YBr₃(g)", "its_unpaired_electrons_in_r²SCAN+rVV10": 0, "energy_eV": {"r²SCAN+rVV10": 7.49, "RPBE": 4.17, "rev-vdW-DF2": 6.81, "HSE06": 5.93}, "methods_on_the_sign": "they agree", "bonds_cut": {"Y–O": 3, "Y–Br": 6}, "its_ligands": "It had 3 of its 3 ligands already.", "atoms_tried": 12, "largest_move_of_the_rest_Å": 0.44}]}, "the_modified_layer": {"about": "All in r²SCAN+rVV10, as means over each group. For the surface's own atoms, two numbers are the values before and after the modification. Bonds are judged by distance. A back bond joins two of the starting surface's atoms, other than H and terminal groups, and counts as broken once it's 25% longer or another atom has gone into it. ICOHP (more negative for a stronger covalent bond, and not a bond energy) and the bond order ICOBI come from our DFT code's own, still provisional projection, and compare only between bonds of the same elements. Bader's charges are left out where their basins are in doubt. Löwdin's depend on the projection, and show only trends.", "added_atoms": [{"atoms": "12 Br, bonded to 3 Y", "height_over_those_Å": 1.93, "Bader_charge_e": -0.73, "Löwdin_charge_e": -0.26, "Br–Y": {"length_Å": 2.939, "range_Å": [2.82, 3.14], "ICOHP_eV": -2.33, "ICOBI": 0.37}}], "lowest_and_highest_added_atom_over_the_starting_top_Å": [0.75, 1.06], "mean_distance_to_the_nearest_like_added_atom_Å": {"Br": 3.63}, "the_surface's_atoms": [{"atoms": "2 Y, bonded to 1 Br of the added atoms", "rise_Å": -0.09, "Bader_charge_e": [2.2, 2.18], "change_of_Löwdin_charge_e": -0.07, "back_bonds_an_atom": {"before": 5.5, "kept": 5.0, "lost_in_the_exchange": 0.5}, "kept_back_bonds": {"to": "O", "length_Å": [2.288, 2.255], "ICOHP_eV": [-3.64, -3.73], "ICOBI": [0.501, 0.489]}}, {"atoms": "8 Y, bonded to 2 Br of the added atoms", "rise_Å": 0.02, "Bader_charge_e": [2.19, 2.16], "change_of_Löwdin_charge_e": -0.12, "back_bonds_an_atom": {"before": 5.2, "kept": 4.0, "lost_in_the_exchange": 1.2, "new": {"O": 0.1}}, "kept_back_bonds": {"to": "O", "length_Å": [2.269, 2.248], "ICOHP_eV": [-3.7, -3.83], "ICOBI": [0.503, 0.52]}}, {"atoms": "6 Y, bonded to 3 Br of the added atoms", "rise_Å": 0.01, "Bader_charge_e": [2.19, 2.15], "change_of_Löwdin_charge_e": -0.17, "back_bonds_an_atom": {"before": 5.2, "kept": 3.7, "broken": 0.3, "lost_in_the_exchange": 1.2, "new": {"O": 0.2}}, "kept_back_bonds": {"to": "O", "length_Å": [2.263, 2.235], "ICOHP_eV": [-3.74, -3.85], "ICOBI": [0.51, 0.522]}}], "broken_back_bonds_in_the_cell": 2}, "levels_eV": {"about": "The edges are the highest filled and lowest empty levels on the mesh, from the vacuum over the top face. The whole slab's are often states of its untreated back, so the upper half's take only levels with a third or more of their weight above about the starting slab's middle, and can jump by 1 eV or more as a level crosses that share. They are a thin slab's, which may be surface states, and aren't the bulk's ionisation energy or electron affinity.", "edges": {"r²SCAN+rVV10": {"before": {"whole_slab": [-5.7, -2.19], "upper_half": [-5.7, -2.19]}, "after": {"whole_slab": [-7.28, -3.77], "upper_half": [-7.45, -3.12]}}, "HSE06": {"before": {"whole_slab": [-6.37, -1.99], "upper_half": [-6.37, -1.99]}, "after": {"whole_slab": [-7.93, -3.59], "upper_half": [-7.93, -2.79]}}}, "rise_of_the_vacuum_level_over_the_held_atoms'_potential": {"r²SCAN+rVV10": 1.61, "RPBE": 1.56, "rev-vdW-DF2": 1.44, "HSE06": 1.63}}, "other_structures": {"others_that_r²SCAN+rVV10_relaxed_to_within_0.01_to_0.2_eV_a_cell": 4, "some_with_other_sites_or_bonds (which needn't be the next lowest)": [{"r²SCAN+rVV10_energy_above_this_one_eV_a_cell": 2.3, "added_atoms": "11 Br bonded to 3 Y; 1 Br bonded to 2 Y. Broken bonds of the surface's own: 0."}]}, "structure": {"about": "Relaxed in r²SCAN+rVV10, in Cartesian Å, and without its 61 deepest atoms.", "cell": [[14.966, 0.0, 0.0], [-7.483, 12.961, 0.0], [0.0, 0.0, 28.0]], "added": ["Br -3.82 8.69 11.10", "Br 1.74 5.40 11.09", "Br 7.54 2.12 11.08", "Br 3.69 2.08 11.06", "Br 1.98 11.85 11.03", "Br -5.64 12.04 11.00", "Br 5.68 12.02 10.99", "Br 0.06 8.64 10.94", "Br -1.95 11.87 10.93", "Br 5.57 5.56 10.91", "Br 7.22 8.65 10.80", "Br -2.02 5.18 10.78"], "others": ["O -0.05 2.07 9.91", "O 9.64 5.30 9.65", "O 11.35 2.42 9.57", "O 4.00 8.60 9.42", "Y 1.74 3.14 9.32", "Y 11.22 0.29 9.23", "Y 9.28 9.85 9.21", "Y 7.81 6.25 9.18", "Y 9.35 3.20 9.15", "Y -3.81 6.67 9.08", "Y 3.56 6.52 9.07", "Y 5.51 3.22 9.05", "Y 0.05 0.15 9.04", "Y -0.04 12.94 8.99", "Y -1.80 9.81 8.96", "Y 2.07 9.65 8.96", "Y -0.13 6.44 8.95", "Y -1.68 3.03 8.89", "Y 5.47 10.00 8.85", "Y 3.76 0.00 8.82", "O 7.38 4.21 8.58", "O 5.58 1.10 8.54", "O -1.91 7.70 8.51", "O 0.13 10.80 8.49", "O 1.70 7.43 8.47", "O 3.53 4.25 8.40", "O 9.42 7.87 8.36", "O 9.32 0.92 8.35", "O -3.89 10.72 8.34", "O 0.23 4.32 8.28", "O 3.74 11.22 8.25", "O 7.61 10.91 8.14", "O 1.90 1.10 8.11", "O 13.17 0.85 8.02", "O 7.37 6.49 7.05", "O 9.40 3.35 6.96", "O 11.28 6.18 6.89", "O 3.95 6.70 6.88", "O 5.64 3.26 6.86", "O 5.47 9.49 6.71", "O 7.24 0.00 6.70", "O -2.01 3.49 6.70", "O 1.99 9.52 6.67", "O -1.74 9.85 6.66", "O -0.23 6.54 6.62", "O -3.49 12.89 6.58", "Y 7.46 4.32 6.22", "Y -2.11 7.70 6.20", "Y 0.26 10.90 6.20", "Y 1.84 7.29 6.20", "Y 3.94 4.48 6.17", "Y 9.35 7.30 6.16", "Y 9.09 1.20 6.13"]}, "beyond_DFT": {"method": "The RPA is exact exchange and the random-phase approximation's correlation on PBEsol's orbitals, in our DFT code, as single points without spin on the r²SCAN+rVV10 structures, and rSE adds renormalised single excitations. The slabs have one shifted k-point, or 2×2 where that needed a large correction, and 10 Å or more of vacuum, and the response a cutoff of 200 eV, with our DFT code's own corrections for the mesh and that cutoff. A 2×2 mesh moved three such energies by at most 2%, and six with large corrections by 1 to 22% (about 0.02 eV at most). 400 eV moved three on Si(100) by about 1%. These values haven't been checked against measurements.", "k_mesh": "1×1", "reaction": "O(surface) + 2 HBr(g) → 2 Br(surface) + H₂O(g)", "mean_from_the_starting_surface_eV": {"RPA": -3.08, "RPA+rSE": -3.05}, "doubts": ["rSE may overbind on a metal with an empty d shell: against 13 measured adsorptions on TiO₂ it did so by a mean 29% (0.23 eV), where the plain RPA erred by 8%."]}, "run_times": ["r²SCAN+rVV10 relaxation of the starting surface in our DFT code, with other functionals' single points (120 atoms): 1,367 s on 16 vCPUs (Intel Xeon).", "r²SCAN+rVV10 relaxations of a gas in our DFT code, with other functionals' single points, 5 runs (2 to 4 atoms): 116 to 800 s each on 8 vCPUs (AMD EPYC).", "relaxations with the treatment undone, on the learned potential PET-MAD-S (1.6): 132 s on 16 vCPUs (Intel Xeon).", "HSE06 single points in our DFT code, from r²SCAN+rVV10's states (120 atoms): 60 s on one H200.", "basin hopping on the learned potentials PET-MAD-XS and PET-MAD-S (1.6), 3 runs (126 atoms): 2,437 to 4,971 s each on 16 vCPUs (AMD EPYC, Intel Xeon).", "random changes to structures, with no calculation: 9 s on 4 vCPUs (AMD EPYC).", "relaxations with a learned potential, and not DFT, 3 runs (126 atoms): 1 to 14 s each on one shared H100.", "r²SCAN+rVV10 relaxations of a coverage's candidates in our DFT code, with other functionals' single points (126 atoms): 3,624 s on 16 vCPUs (Intel Xeon).", "r²SCAN+rVV10 relaxations of the surfaces that products leave behind, in our DFT code, with other functionals' single points (122 atoms): 885 s on 16 vCPUs (AMD EPYC).", "HSE06 single points in our DFT code, from r²SCAN+rVV10's states (126 atoms): 125 s on one H100.", "the RPA on PBEsol's orbitals, in our DFT code, 3 runs (3 to 126 atoms): 14 to 120 s each on one H100.", "the RPA on PBEsol's orbitals, in our DFT code (2 atoms): 13 s on one H200."]}